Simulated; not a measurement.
{"formula": "VRh2Pd", "space_group": "P4/mmm", "property": "electric field gradients and quadrupole couplings", "method": {"name": "r²SCAN", "program": "our DFT code", "known_error": "In our tests on 74 crystals, none a known magnet or with a U, 83 quadrupole couplings lay typically 10% from the measured ones, but small ones can be far off, and in four salts with nearly degenerate d orbitals Fe's Mössbauer splittings were mostly 1.6 to 3 times too large."}, "notes": ["The gradients are for atoms at rest. Vzz is the tensor's principal value of largest size. A coupling is the size of eQVzz/h, for the isotope's tabulated quadrupole moment Q (Stone, IAEA, INDC(NDS)-0833, 2021).", "The gradient at Pd is what is left of large parts that cancel. In our repeats of gradients over 0.3 × 10²¹ V/m² that passed our other checks, our DFT code's and VASP's sizes differed by over a quarter at 3 of 36 sites of Pd and 12 of 55 of Pt.", "The gradients are those of the magnetic state, whose order, uneven filling of the orbitals or slight distortion can give a site a gradient or an asymmetry that the structure's symmetry forbids. Where it makes a site's atoms differ, the largest is given. An NQR line leaves out the hyperfine field of that order, which would split it.", "The remaining notes are on the crystal's structure and ground state.", "r²SCAN can give a metal moments that are too large, or that the real one lacks, and can choose the wrong order."], "caution": "Some of these results are doubtful; see the notes after them.", "structure": {"cell": {"a": 3.849, "c": 3.716}, "sites": [["V", "1a", 0, 0, 0], ["Rh", "2e", 0, 0.5, 0.5], ["Pd", "1c", 0.5, 0.5, 0]], "relaxed_in": "r²SCAN", "starting_structure": "a calculated one from the Alexandria database"}, "values": {"sites": {"V": {"Vzz_1e21_V_per_m2": -0.22, "asymmetry": 0.0, "Vzz_axis": "along c", "isotope": "51V", "quadrupole_coupling_size_MHz": 0.28, "highest_NQR_line_MHz": 0.06}, "Rh": {"Vzz_1e21_V_per_m2": -2.89, "asymmetry": 0.53}, "Pd": {"Vzz_1e21_V_per_m2": -2.61, "asymmetry": 0.0, "isotope": "105Pd", "quadrupole_coupling_size_MHz": 41.7, "highest_NQR_line_MHz": 12.5}}}, "ground_state": {"method": "r²SCAN", "program": "our DFT code", "energy_above_hull_meV_per_atom": 76, "magnetic_order": "antiferromagnetic"}, "notes_on_the_results": {"notes": ["At V, a coarser mesh of k-points changes the gradient by 15%.", "By Löwdin's projections, V's d orbitals hold 3.75 electrons, and dxy + dx²−y² − (dxz + dyz)/2 − dz² is 0.00, with z along the axis of Vzz. These counts move charge from anions to cations, so they compare only between sites with like neighbours, and to about 0.03 electron. A positive imbalance makes Vzz more positive, but uneven p orbitals, which aren't counted, often outweigh it.", "At Rh and Pd, a coarser mesh of k-points may change the gradient by up to a quarter, or by 0.04 × 10²¹ V/m² where it is small."]}, "run_times": {"this_property": ["Our DFT code, r²SCAN single point with electric field gradients, 2 runs (8 atoms, spin-polarised): 51 s (15×15×15 k-mesh) and 51 s (12×12×12 k-mesh) on 16 vCPUs (AMD EPYC).", "Our DFT code, r²SCAN single point (8 atoms, 2,025 k-points, spin-polarised): 74 s on 16 vCPUs (AMD EPYC).", "Together these used 47 vCPU-minutes."]}}